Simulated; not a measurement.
{"formula": "Lu2FeAl4Ge2", "space_group": "I4/mmm", "property": "magnetic ground state among collinear orders", "method": {"name": "r²SCAN", "program": "dft", "known_error": "On metals of V to Ni other than oxides and halides in our tests, it told rightly whether a magnet has a net moment or is an antiferromagnet in 82 of 96, made strong magnets' net moments 14% too large on average, and gave moments to 13 of 22 that have no magnetic order. Its competing phases and elements may have used any of our builds. Put on one zero, their energies agreed within 0.13 meV per atom in nine of ten, but about one magnetic run in fifty ended in another state."}, "notes": ["The moments are spins alone, and a site's is that within a sphere whose radius is about 0.4 of its atom's shortest bond.", "Plain r²SCAN's moments in the antiferromagnetic metals that we tested were about right where the measured ones are large, but 1 to 2 μB too high where those are about 2 μB or less. Plain r²SCAN also gives moments, small or large, to many metals that have no magnetic order."], "structure": {"cell": {"a": 4.075, "c": 19.256}, "sites": [["Lu", "4e", 0, 0, 0.1837], ["Fe", "2a", 0, 0, 0], ["Al", "8g", 0, 0.5, 0.0668], ["Ge", "4e", 0, 0, 0.333]], "relaxed_in": "r²SCAN", "starting_structure": "a calculated one, made by putting other elements into a structure from the Materials Project or the Crystallography Open Database and relaxing it with the learned potential PET-OMat"}, "values": {"magnetic_order": "antiferromagnetic", "kind_of_order_is_decided_in_this_method": true, "net_moment_μB_per_formula_unit": 0.0, "site_moments_μB": {"Fe": [1.03, -1.03]}}, "ground_state": {"method": "r²SCAN", "program": "dft", "energy_above_hull_meV_per_atom": 0}, "notes_on_the_results": {"notes": ["Spins are opposed in all of the Fe–Fe pairs at 4.08 Å and in none at 5.76 Å. The spins form alternating (110) layers, 2.9 Å apart.", "This is the lowest state found from seven collinear starts. With the two compared states relaxed and with the full k-points, this state lies 25 meV per Fe below the state without moments."]}}